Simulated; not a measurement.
{"formula": "CeMgS3", "space_group": "P2_1/m", "property": "relaxed structure and formation energy", "method": {"name": "r²SCAN", "program": "dft", "known_error": "On compounds other than oxides and halides in our tests, it missed measured formation enthalpies by 0.06 eV per atom and volumes by 1.6% on average. Its competing phases and elements may have used any of our builds. Put on one zero, their energies agreed within 0.13 meV per atom in nine of ten, but about one magnetic run in fifty ended in another state."}, "notes": ["A learned potential took the relaxation's first steps, and DFT finished it. No distortion of lower symmetry was looked for, except any that an order of spins or orbitals brings, so the crystal may be unstable against one.", "The hull is built from a list of measured and predicted phases of these elements, in the same method. Most of those were relaxed by a learned potential and then loosely by DFT, which in a few left the potential's cell as it was.", "A label such as S1 counts that element's sites, in the structure's order.", "The formation energy is relative to fcc Ce, hcp Mg and orthorhombic S₈.", "r²SCAN leaves the 4f electron of trivalent Ce at the Fermi level, which can make an insulator a metal. A partly filled 4f shell has several states in r²SCAN, and a calculation can end in one that is up to 0.1 eV per atom above the lowest."], "caution": "Some of these results are doubtful; see the notes after them.", "values": {"formation_energy_eV_per_atom": -1.836, "energy_above_hull_meV_per_atom": 74, "cohesive_energy_eV_per_atom": 4.75, "band_gap_eV": 0.14, "gap_is_direct": false, "least_direct_gap_eV": 0.19, "density_g_per_cm3": 4.06, "volume_Å3_per_atom": 21.31, "magnetic_order": "none", "dimensions_of_bonding": 3, "is_polar": false, "nearest_neighbours_Å": {"Mg–S": 2.54, "Ce–S": 2.76}, "neighbours": {"Ce": "8 S at 2.76 to 2.97 Å", "Mg": "6 S at 2.54 to 2.67 Å [MgS₆ octahedron, angles 81 to 103°]", "S1": "2 Mg at 2.67 Å and 3 Ce (2 at 2.79 and 1 at 2.97 Å)", "S2": "3 Mg (1 at 2.55 and 2 at 2.59 Å) and 2 Ce at 2.93 Å", "S3": "1 Mg at 2.54 Å and 3 Ce (2 at 2.76 and 1 at 2.93 Å)"}, "shortest_distances_of_other_pairs_Å": {"Mg–Mg": 3.57, "Ce–Mg": 3.6, "Ce–Ce": 3.84}, "lowest_mixture_of_other_formulas": [{"formula": "Ce3S5", "space_group": "Pnma", "share_of_atoms": 0.4, "formation_energy_eV_per_atom": -2.314, "structure_is_by_analogy": true}, {"formula": "MgS", "space_group": "Fm-3m", "share_of_atoms": 0.4, "formation_energy_eV_per_atom": -1.677, "structure_is_from": "the Materials Project"}, {"formula": "CeS3", "space_group": "P2_1/m", "share_of_atoms": 0.2, "formation_energy_eV_per_atom": -1.567, "structure_is_by_analogy": true}], "energy_above_that_mixture_meV_per_atom": 74}, "structure": {"cell": {"a": 7.324, "b": 3.841, "c": 7.621, "beta": 96.2}, "sites": [["Ce", "2e", 0.1283, 0.25, 0.2709], ["Mg", "2e", 0.6376, 0.25, 0.1618], ["S", "2e", 0.1172, 0.25, 0.8801], ["S", "2e", 0.5975, 0.25, 0.8255], ["S", "2e", 0.8077, 0.25, 0.4698]], "relaxed_in": "r²SCAN", "before_relaxation": {"source": "a calculated one from the Alexandria database", "space_group": "P2_1/m", "cell": {"a": 7.334, "b": 3.847, "c": 7.631, "beta": 95.99}, "sites": [["Ce", "2e", 0.1279, 0.25, 0.2713], ["Mg", "2e", 0.6379, 0.25, 0.1609], ["S", "2e", 0.1164, 0.25, 0.8804], ["S", "2e", 0.5979, 0.25, 0.8242], ["S", "2e", 0.808, 0.25, 0.4695]]}}, "notes_on_the_results": {"notes": ["With a gap as narrow as this crystal's, r²SCAN can put the wrong valley lowest, as it does in Ge.", "Through its 8 S, Ce shares faces with 2 Ce and 1 Mg, edges with 4 Ce and 3 Mg, and corners with 6 Mg. Through its 6 S, Mg shares a face with 1 Ce, edges with 3 Ce and 4 Mg, and corners with 6 Ce.", "Another structure of this formula, one from the Materials Project in space group R-3, lies 63 meV per atom above the crystal.", "No moments survive from a start with parallel spins.", "The band gap is indirect, from Γ to a point near k = (0.5, 0.2, −0.49). The least direct gap lies at Γ. Here k is in the reciprocal axes of the conventional cell.", "In r²SCAN, a gap as narrow as this crystal's is often half the real one, or less.", "Its Ce comes out tetravalent, with no moment, which is doubtful in a compound without N, O, F or Cl: in our tests Ce was trivalent in all 30 such compounds that had a gap and a measured structure, though most of their formulas ask for that. So the real crystal, if it exists, may have moments on Ce, and then a narrower gap or none, whatever the method's usual error."]}, "run_times": {"relaxation_and_ground_state": ["The learned potential PET-MAD, first guess at the structure, which DFT may not use (10 atoms): 12 s on 4 vCPUs (AMD EPYC).", "r²SCAN single point, 5 runs (10 atoms): from 9 s (60 k-points, light settings) to 24 s (192 k-points) on 4 vCPUs (Intel Xeon), summing to 84 s.", "r²SCAN relaxation (10 atoms, 90 k-points, 5 steps): 7 s on 16 vCPUs (Intel Xeon).", "r²SCAN single point with band energies (10 atoms, 120 k-points, bands at 182 k-points): 16 s on 16 vCPUs (Intel Xeon).", "r²SCAN single point with band energies (10 atoms, 120 k-points, bands at 39 k-points): 24 s on 4 vCPUs (Intel Xeon).", "Together these used 14 vCPU-minutes."]}}